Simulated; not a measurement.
{"material": "amorphous Sb₅₄Ge₁₃Te₃₃", "nominal_atomic_percent": {"Ge": 13.0, "Sb": 54.0, "Te": 33.0}, "how_its_cells_were_made": "A learned potential (a NEP) cooled 6 melts of about 100 atoms (starting temperature 1200 K) at 0.7 to 2.1 K/ps, under 0.3 GPa, and another, PET-MAD, annealed them. VASP, in r²SCAN+rVV10 without spin, then relaxed each glass's atoms and volume at 0 K. The melts were cooled under a load, which was chosen to bring six trial glasses near their measured densities. So fast a quench leaves more disorder than a real glass has, and the composition may really crystallise or unmix.", "cells": 6, "density": {"method": "The volume that VASP's r²SCAN+rVV10 gave after the learned potential's quench.", "known_error": "It was about 4% under the measured density in 32 chalcogenide glasses and films.", "g_per_cm3": 5.94}, "thermal_conductivity": {"method": "Calculated by the harmonic theory of Allen and Feldman, in r²SCAN+rVV10 without spin, by our plane-wave PAW DFT code. That relaxed each cell's atoms again at its volume, to 0.003 eV/Å, and found its force constants by perturbation theory, at 300 eV and Γ. They were interpolated to 4×4×4 wavevectors. The long-ranged forces of the Born charges are left out in every cell, where the filled and empty levels at that k-point, which may be a defect's, lie within 0.5 eV, and the levels there are smeared by 0.05 eV. A mode's diffusivity sums its couplings to the others by the heat flux, and we gave that sum's delta function a Gaussian's standard deviation of 0.29 to 0.3 meV, which is four spacings of the lower half of the modes. The modes have Bose–Einstein statistics, and the structure is frozen at every temperature. Anharmonicity, the long free paths of sound waves, any electrons' heat and a film's interfaces are left out.", "known_error": "It usually reads low, and it failed its check on changes. For about 35 chalcogenide glasses and films at room temperature, it gave a median of about 0.75 of the measured value, and 0.6 to 1.15 for eight in ten. Most bulk selenides read about 0.7, as did Ge₂Sb₂Te₅, the best-measured film, while one laboratory's films and two Te-rich glasses mostly read high. It followed the changes among bulk Ge–Ga–Se glasses, but among like tellurides it did worse than assuming none. Other temperatures are unchecked, and many such glasses soften or crystallise below 600 K.", "numerical_tests": "In tests on about ten chalcogenide cells, another k-point moved the value at 300 K by up to 4%, and the recommended 500 eV by about 1% at most. Leaving out the Born charges' forces lowered it by 2 to 6%. VASP's force constants, with our own sum, gave 7% more in one cell. Twice the atoms moved GeSe₂'s by −1 ± 3%.", "cautions": ["Some of these results are doubtful; see the notes after them."], "at_300_k_w_per_m_k": 0.161, "its_standard_error_over_the_cells": 0.005, "by_cell_at_300_k_w_per_m_k": {"1": 0.154, "2": 0.163, "3": 0.162, "4": 0.147, "5": 0.16, "6": 0.184}, "thermal_diffusivity_at_300_k_mm2_per_s": 0.131, "by_temperature_w_per_m_k": {"100 K": 0.152, "150 K": 0.158, "200 K": 0.16, "250 K": 0.161, "300 K": 0.161, "400 K": 0.162, "500 K": 0.162, "600 K": 0.163}, "notes_on_the_results": {"cautions": ["In cell 3, some interpolated modes away from Γ are imaginary, and are left out."]}}, "minimum_thermal_conductivity": {"method": "Cahill and Pohl's formula, for comparison, with the speeds of sound from Voigt's averages of VASP's r²SCAN+rVV10 elastic constants. For those a learned potential proposed how the ions follow a strain.", "known_error": "It reads high. For about 35 chalcogenides, the value at 300 K was a median 1.3 times the measured one, and 1.1 to 2.1 for eight in ten. Such cells' Young's moduli average about 14% under the measured ones, so the speeds are probably a little low.", "longitudinal_and_transverse_speeds_km_per_s": [2.51, 1.39], "at_300_k_w_per_m_k": 0.28, "at_high_temperature_w_per_m_k": 0.29}, "thermodynamics": {"method": "Our harmonic sums over the same r²SCAN+rVV10 modes of our DFT code, at constant volume.", "known_error": "They weren't checked against measurements. They leave out anharmonicity, expansion, the glass transition and the configurational entropy.", "heat_capacity_j_per_g_k": {"100 K": 0.174, "150 K": 0.193, "200 K": 0.201, "250 K": 0.205, "300 K": 0.207, "400 K": 0.21, "500 K": 0.211, "600 K": 0.211}, "vibrational_entropy_at_300_k_j_per_k_and_mole_of_atoms": 47.9, "zero_point_energy_mev_per_atom": 18.9}, "vibrations": {"method": "Our sums over the same harmonic r²SCAN+rVV10 modes and Allen–Feldman diffusivities of our DFT code, with the cells pooled. A participation ratio is 1 where all atoms share a mode's energy equally.", "known_error": "They weren't checked against measurements. In four cells of various glasses, VASP's wavenumbers agreed within about 5 cm⁻¹ (root mean square). So small a cell describes the lowest band poorly, and overstates a localised mode's participation ratio.", "columns": ["per cent of the modes", "their mean diffusivity in mm²/s", "per cent of the conductivity at 300 K", "their mean participation ratio at Γ"], "by_wavenumber_per_cm": {"0 to 20": [2.5, 0.571, 11.1, 0.37], "20 to 40": [11.4, 0.296, 26.4, 0.49], "40 to 60": [16.5, 0.209, 26.8, 0.51], "60 to 80": [15.2, 0.156, 18.4, 0.48], "80 to 100": [8.4, 0.092, 6.0, 0.3], "100 to 120": [6.3, 0.048, 2.3, 0.19], "120 to 140": [9.4, 0.046, 3.3, 0.22], "140 to 160": [14.3, 0.04, 4.3, 0.24], "160 to 180": [7.0, 0.018, 1.0, 0.13], "180 to 200": [2.7, 0.005, 0.1, 0.04], "200 to 220": [4.0, 0.004, 0.1, 0.04], "220 to 240": [1.6, 0.002, 0.0, 0.03], "240 to 260": [0.4, 0.0, 0.0, 0.02], "260 to 280": [0.1, 0.0, 0.0, 0.02]}}, "notes_on_the_results": {"remarks": ["4 of the 6 melts showed Bragg peaks at first, and ended amorphous only when cooled again, faster."]}, "run_times": ["r²SCAN+rVV10 relaxation, perturbation theory and Allen–Feldman sums in our DFT code, 6 runs (100 atoms): 2,046 to 3,241 s each on 16 vCPUs (AMD EPYC)."]}